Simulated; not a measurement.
{"formula": "NaYMgWO6", "space_group": "P2_1", "property": "Seebeck coefficient against doping and temperature", "of": {"carriers": "electrons"}, "method": {"name": "Boltzmann equation at a constant relaxation time, on HSE06's bands with spin–orbit coupling, as our own script fitted them to its levels and r²SCAN's", "program": "The DFT code and BoltzTraP2 26.3.1", "known_error": "In our only tests with gaps over 1 eV in r²SCAN, on three oxides and TiCoSb, whose gaps reach 2.2 eV, it fell short of all 14 measured coefficients, typically by a third."}, "notes": ["BoltzTraP2 interpolated the bands from 102 k-points that symmetry leaves distinct, and misses further points near the edges by about 2 meV.", "Each mass is that of one parabolic band with as many electrons and the same conductivity or Seebeck coefficient.", "The values without an axis are for grains of all orientations side by side. In so low a symmetry the axes are the conductivity's principal ones, which are found anew at each doping and temperature.", "While one sign of carrier conducts, the coefficient depends on how the relaxation time changes with energy, and not on its length. The second set of values has scattering in proportion to the density of states, which in doped crystals missed measurements by more, nearly always falling short, and sometimes had the wrong sign.", "Doping only moves the Fermi level in the static crystal's bands, which is crude at 10²¹ per cm³. Phonon drag and polarons are left out, and whether the crystal can be so doped or so heated isn't calculated.", "The remaining notes are on the crystal's structure and ground state.", "In a wide-gap oxide of Ti, V, Nb, Ta, Mo or W, the gap in r²SCAN is typically 0 to 15% below the measured edge of absorption, by our tests."], "caution": "Some of these results are doubtful; see the notes after them.", "structure": {"cell": {"a": 5.334, "b": 5.499, "c": 7.782, "beta": 90.32}, "sites": [["Na", "2a", 0.2471, 0, 0.0013], ["Y", "2a", 0.2636, 0.0967, 0.5007], ["Mg", "2a", 0.2499, 0.5414, 0.7527], ["W", "2a", 0.2392, 0.5346, 0.2363], ["O", "2a", 0.0529, 0.2153, 0.778], ["O", "2a", 0.075, 0.2346, 0.2172], ["O", "2a", 0.1469, 0.5009, 0.4955], ["O", "2a", 0.3272, 0.5637, 0.0117], ["O", "2a", 0.4418, 0.8129, 0.3132], ["O", "2a", 0.4665, 0.8375, 0.6868]], "relaxed_in": "r²SCAN", "starting_structure": "a calculated one from the Open Quantum Materials Database"}, "values": {"net_doping_per_cm3": [1e+18, 1e+19, 1e+20, 1e+21], "seebeck_coefficient_microvolt_per_K": {"300 K": [-682, -484, -294, -137], "600 K": [-787, -588, -391, -200], "900 K": [-826, -628, -430, -233]}, "seebeck_coefficient_with_scattering_by_density_of_states_microvolt_per_K": {"300 K": [-575, -377, -186, -48], "600 K": [-699, -501, -305, -124], "900 K": [-762, -564, -366, -175]}, "seebeck_coefficient_by_axis_microvolt_per_K": {"best conducting": {"300 K": [-702, -504, -312, -144], "600 K": [-787, -589, -391, -196], "900 K": [-821, -623, -425, -226]}, "second": {"300 K": [-649, -452, -262, -135], "600 K": [-799, -600, -404, -223], "900 K": [-842, -643, -445, -250]}, "third": {"300 K": [-640, -443, -251, -96], "600 K": [-768, -570, -374, -194], "900 K": [-828, -630, -432, -241]}}, "conductivity_over_relaxation_time_1e18_per_ohm_m_s": {"300 K": [0.0053, 0.053, 0.51, 3.8], "600 K": [0.0031, 0.031, 0.31, 2.7], "900 K": [0.0022, 0.022, 0.22, 2.0]}, "conductivity_over_relaxation_time_by_axis_1e18_per_ohm_m_s": {"best conducting": {"300 K": [0.01, 0.1, 1.0, 8.5], "600 K": [0.0065, 0.065, 0.64, 5.8], "900 K": [0.0045, 0.045, 0.44, 4.1]}, "second": {"300 K": [0.0031, 0.031, 0.28, 1.7], "600 K": [0.0017, 0.017, 0.17, 1.5], "900 K": [0.0013, 0.013, 0.13, 1.2]}, "third": {"300 K": [0.0026, 0.026, 0.23, 1.3], "600 K": [0.0011, 0.011, 0.11, 0.91], "900 K": [0.00077, 0.0077, 0.076, 0.69]}}, "fermi_level_above_the_conduction_band_bottom_eV": {"300 K": [-0.14, -0.08, -0.02, 0.06], "600 K": [-0.35, -0.24, -0.12, 0.01], "900 K": [-0.6, -0.42, -0.24, -0.05]}, "conductivity_mass_in_electron_masses": {"300 K": [5.3, 5.3, 5.6, 7.3], "600 K": [9.1, 9.1, 9.2, 10], "900 K": [13, 13, 13, 14]}, "seebeck_mass_in_electron_masses": {"300 K": [4.3, 4.3, 4.5, 5.4], "600 K": [4.8, 4.8, 4.9, 4.8], "900 K": [4.4, 4.4, 4.4, 4.2]}, "highest_power_factor_over_relaxation_time_1e10_W_per_m_K2_s": {"300 K": 7.3, "600 K": 11, "900 K": 11}, "doping_at_that_power_factor_per_cm3": {"300 K": 8e+20, "600 K": 1e+21, "900 K": 1e+21}, "seebeck_coefficient_at_that_power_factor_microvolt_per_K": {"300 K": -149, "600 K": -200, "900 K": -233}, "gap_of_these_bands_eV": 4.99}, "ground_state": {"method": "r²SCAN", "program": "dft", "energy_above_hull_meV_per_atom": 0, "magnetic_order": "none"}, "notes_on_the_results": {"notes": ["The electrons are so heavy that they may hop rather than move in bands, which the calculation assumes.", "The bands are r²SCAN's, corrected by a fit to HSE06's own levels at 38 k-points. Near the edges the fit misses a point that is left out of it by about 3 meV, on average.", "The bands have a gap of 4.99 eV, against a gap of 3.92 eV in r²SCAN with spin–orbit coupling.", "Within 0.3 eV of their bottom, the conduction bands have minima at Γ (one valley), at the zone-boundary point k = (0.5, 0, −0.5) (one valley, in one spin–orbit branch, 0.07 eV higher), at a point near k = (0.15, 0, 0.19) (one valley, in one spin–orbit branch, 0.12 eV higher), at Γ (one valley, in one spin–orbit branch, 0.15 eV higher) and further off at other points. Here k is in the reciprocal axes of the conventional cell. Valleys with a barrier of under 15 meV between them count as one. Where the coupling parts the spins, a valley that is named for a point may lie beside it.", "The highest power factor is sought among the dopings of 10¹⁷ to 10²¹ per cm³ that give the coefficient the carriers' own sign, and leave the Fermi level within 0.5 eV of the gap. At 600 and 900 K it is still rising at one of those limits."]}, "run_times": {"this_property": ["r²SCAN+SOC single point with band energies, 4 runs (20 atoms, 36 k-points): from 22 s (bands at 8 k-points) to 66 s (bands at 83 k-points) on 16 vCPUs (Intel Xeon), summing to 2.7 min.", "Gaussian-process model of a hybrid's correction to the bands, 3 runs: 1 to 2 s each on 4 vCPUs (AMD EPYC), summing to 4 s.", "HSE06+SOC single point with band energies, 3 runs (20 atoms, 18 k-points, light settings): from 4.0 min to 5.3 min (both of those: bands at 9 k-points) on 16 vCPUs (Intel Xeon), summing to 14 min.", "BoltzTraP2, band interpolation and Boltzmann transport (20 atoms, 40 bands, 102 irreducible k-points): 7 s on 4 vCPUs (AMD EPYC).", "BoltzTraP2, band interpolation and search for valleys (20 atoms, 40 bands, 102 irreducible k-points): 2 s on 4 vCPUs (AMD EPYC).", "Together these used 4.5 vCPU-hours."]}}